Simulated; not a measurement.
{"formula": "InS", "space_group": "I4/mmm", "property": "point defect", "of": {"defect": "In vacancy"}, "method": {"name": "r²SCAN supercell at one k-point, searched from several starting structures in PBEsol, corrected for its size, and set against HSE06's band edges", "program": "VASP 6.6.1, with our DFT code for the band edges and the permittivity, and pydefect 0.10.1 for the correction", "known_error": "This sort of defect wasn't checked systematically, but donors' levels deeper than 0.1 eV were 0.4 eV from measured ones on average, and anion vacancies' 0.6 eV; formation energies were 0.5 eV off for Schottky and Frenkel pairs, nearly all in halides, and a like calculation of neutral oxygen vacancies was 0.8 eV off."}, "notes": ["Charges from +3 to −1 were calculated, in a supercell of 48 atoms whose images lie 11.3 Å apart. There, at one mean-value k-point, away from Γ, VASP relaxed 14 defect structures with PBEsol, and then, with r²SCAN, the best at each charge that the defect held. A relaxation stops, often at its first step in the second functional, once it is predicted to gain under 4 meV more in the first or 8 meV in the second, and that gain is counted. One that runs out of steps may have up to 50 meV left. The size correction (after Kumagai and Oba) uses a static permittivity of 18 to over 200 by axis.", "Only the nearest neighbours are listed, so longer bonds may be left out."], "caution": "The crystal's structure or ground state is in some doubt; see the notes after the results.", "structure": {"cell": {"a": 3.981, "c": 11.272}, "sites": [["In", "4e", 0, 0, 0.124], ["S", "4e", 0, 0, 0.3481]], "relaxed_in": "r²SCAN", "starting_structure": "a calculated one from the Materials Cloud three-dimensional crystals database, as copied in the data set Massive Atomic Diversity"}, "values": {"host_band_gap_eV": 0.62, "stable_charges": [0, -1], "transition_levels": [{"charges": "0/-1", "above_valence_band_eV": 0.0, "below_conduction_band_eV": 0.62, "kind": "shallow acceptor"}], "formation_energy_with_fermi_level_at_valence_band_top_eV": {"+1": 2.54, "0": 2.17, "-1": 2.17}, "formation_energy_with_fermi_level_in_mid_gap_eV": 1.86, "growth_for_these_energies": {"favours_the_defect": "most", "chemical_potentials_from_elements_at_0_K_eV": {"In": -0.13}, "in_equilibrium_with": ["solid In₆S₇ from the Materials Project"]}}, "ground_state": {"method": "r²SCAN", "program": "our DFT code", "energy_above_hull_meV_per_atom": 44, "magnetic_order": "none"}, "notes_on_the_results": {"notes": ["Aligned by the mean electrostatic potential, HSE06's valence-band top lies 0.22 eV below r²SCAN's, and its conduction-band bottom 0.10 eV above r²SCAN's, whose gap is 0.30 eV with the supercell's settings. Unless it is said below, a deep level stays put while those edges move, so its depth changes by that edge's shift.", "The level (0/−1) is shallow: no deeper state of its hole was found by a search that began in PBEsol, and a hydrogen-like model with a calculated band mass of 0.28 free-electron masses binds it by under 0.01 eV. No positive state was found to be stable in the gap (though the crossing (+1/−1) lies only 0.18 eV inside the valence band).", "At a charge of −1, its 5 nearest S (at first 2.53 to 2.83 Å away) move by up to 0.2 Å outwards and 0.2 Å inwards, and its nearest In (at first 2.79 Å away) moves about 0.45 Å outwards.", "At a charge of +1 it or the atoms near it can rearrange, but the best such structure that was found misses being stable by 0.37 eV where it comes nearest: one S atom nearby moves 1.0 Å towards the site, and then has 1 S at 2.12 Å.", "These energies put the crystal 2 meV per atom above its competing phases of other formulas, which is within the functional's error, so it is taken as level with them, which narrows the chemical potentials' range or fixes them.", "The remaining notes are on the crystal's structure and ground state.", "The crystal lies 44 meV per atom above another structure of this formula, one built by analogy with a form of InSe, in space group P6_3/mmc.", "Another structure of this formula, a measured one (COD 1540925) in space group Pnnm, lies 39 meV per atom below the crystal.", "In r²SCAN, a gap as narrow as this crystal's is often half the real one, or less."]}, "run_times": {"this_property": ["Our DFT code, r²SCAN single point (4 atoms, 100 k-points): 4 s on 4 vCPUs (Intel Xeon).", "Our DFT code, HSE06 single point with band energies (4 atoms, 243 k-points, bands at 4 k-points): 24 s on 16 vCPUs (AMD EPYC).", "Our DFT code, r²SCAN single point with band energies (4 atoms, 243 k-points, bands at 4 k-points): 5 s on 4 vCPUs (AMD EPYC).", "Our DFT code, r²SCAN DFPT Γ-point phonons, permittivity and Born charges with their ground state (4 atoms, 243 k-points, 1,125-point k-mesh for the density and further k-points of its own for the field's response): 52 s on 4 vCPUs (Intel Xeon).", "Our DFT code, r²SCAN DFPT Γ-point phonons with their ground state (4 atoms, 972 k-points): 53 s on 4 vCPUs (Intel Xeon Platinum 8259CL).", "pydefect, finite-size charge corrections, 13 runs: 2 to 4 s each on 4 vCPUs (AMD EPYC), summing to 38 s.", "Its runs, timed or not, include those on the perfect crystal, and any on an element, but not those behind its hull of competing phases."]}}